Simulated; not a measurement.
{"formula": "MgZrN2", "space_group": "I4_1/amd", "property": "Raman spectrum", "method": {"name": "harmonic modes at Γ, from force constants, Born charges and Raman tensors by perturbation theory in r²SCAN, with Placzek's formula for a powder's areas at 532 nm and 300 K, off resonance", "program": "The DFT code, with our own scripts for the modes, their symmetries and their areas", "known_error": "In our tests on 40 insulators, half of 110 measured Raman lines were met within 1.4%, and nine in ten within 7%; the line of largest area was the one that is measured strongest in 8 of 10 crystals (whose spectra we took from memory), and no efficiency was set against a measured one."}, "notes": ["Strongest means of largest area. Widths aren't calculated, and a narrow line may stand taller.", "Only a few kinds of bond are examined in naming a mode's motion, so it may also stretch others."], "caution": "Some of these results are doubtful; see the notes after them.", "values": {"lines_allowed_by_symmetry": 8, "strongest_line_cm-1": 534, "strongest_line_percent_of_area": 63, "strongest_line_efficiency_1e-9_per_cm_per_sr": 2700, "total_efficiency_1e-9_per_cm_per_sr": 4200, "lines": [{"frequency_cm-1": 175, "symmetry": "Eg", "area_percent_of_strongest": 26, "kinetic_energy_and_motion": "Zr 98%"}, {"frequency_cm-1": 236, "symmetry": "B1g", "area_percent_of_strongest": "<1", "kinetic_energy_and_motion": "Mg 89%; stretches Mg–N"}, {"frequency_cm-1": 290, "symmetry": "B1g", "area_percent_of_strongest": 1, "kinetic_energy_and_motion": "Zr 92%"}, {"frequency_cm-1": 320, "symmetry": "Eg", "area_percent_of_strongest": "<1", "kinetic_energy_and_motion": "Mg 88%"}, {"frequency_cm-1": 392, "symmetry": "Eg", "area_percent_of_strongest": "<1", "kinetic_energy_and_motion": "N 89%; stretches Mg–N"}, {"frequency_cm-1": 520, "symmetry": "Eg", "area_percent_of_strongest": 17, "kinetic_energy_and_motion": "N 99%; stretches Zr–N"}, {"frequency_cm-1": 534, "symmetry": "A1g", "area_percent_of_strongest": 100, "kinetic_energy_and_motion": "N 100%; stretches Zr–N and Mg–N"}, {"frequency_cm-1": 557, "symmetry": "B1g", "area_percent_of_strongest": 13, "kinetic_energy_and_motion": "N 94%; stretches Zr–N"}], "optical_modes_by_where_symmetry_allows_them": {"Raman": "A1g + 3B1g + 4Eg", "infrared": "2A2u + 3Eu", "neither Raman nor infrared": "B2u"}, "mean_electronic_permittivity": 8.04}, "structure": {"origin_choice": 2, "cell": {"a": 4.457, "c": 9.209}, "sites": [["Mg", "4a", 0, 0.75, 0.125], ["Zr", "4b", 0, 0.25, 0.375], ["N", "8e", 0, 0.25, 0.1347]], "relaxed_in": "r²SCAN", "starting_structure": "a calculated one from the Materials Project"}, "ground_state": {"method": "r²SCAN", "program": "dft", "energy_above_hull_meV_per_atom": 0, "magnetic_order": "none"}, "notes_on_the_results": {"notes": ["In the vibration at 534 cm⁻¹, with the largest move of an atom taken as 0.1 Å, the first-order changes of length include 0.00 to +0.10 Å for Zr–N (2.21 to 2.23 Å long) and −0.10 to 0.00 Å for Mg–N (2.23 to 2.39 Å long, and changing most at 2.39).", "With a least direct gap of only 1.01 eV in r²SCAN, the Raman strengths are rough, and in our test a gap of 1.2 eV gave ZnO the wrong strongest line. They grow fast as a gap narrows, so any error in the gap shows in them, and a laser of 2.33 eV that is near the real gap, or above it, gives other strengths, by resonance.", "A separate calculation of its harmonic spectrum, by frozen waves, found no imaginary mode at its own wavevectors.", "The remaining notes are on the crystal's structure and ground state.", "At its size, the gap in r²SCAN is typically 20 to 40% too narrow, by our tests, and can be under half the real one."]}, "run_times": {"this_property": ["r²SCAN DFPT Γ-point phonons, permittivity and Born charges with their ground state (8 atoms, 245 k-points, 980-point k-mesh for the density and further k-points of its own for the field's response): 32 s on 16 vCPUs (Intel Xeon).", "r²SCAN DFPT Raman tensors and χ⁽²⁾ with their ground state (8 atoms, 5×5×5 k-mesh, 11×11×11 k-mesh for the density and further k-points of its own for the field's response): 8 s on one H100 GPU.", "Together these used 8.5 vCPU-minutes and 8 s of an H100."]}}